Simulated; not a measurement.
{"formula": "LaY5Au6", "space_group": "Cmmm", "property": "Bader charges", "method": {"name": "r²SCAN, with Bader's analysis of the density", "program": "our DFT code", "known_error": "In our tests on over 100 crystals, our DFT code's and VASP's mean charges of an element differed by 0.01 e in the median, and by about 0.3 e at most, in perchlorates, where our DFT code's match a calculation with all the electrons."}, "notes": ["A Bader charge is not an oxidation state: in a salt it's usually smaller, and in an alloy it also counts how the atoms share the space.", "Our own script averages the atoms' charges, and gives any maximum of the density on a bond between two like atoms of a non-metal or metalloid to those atoms.", "Electrons between the atoms, as in an electride, count as an atom's unless the density has a maximum there.", "The values leave out spin–orbit coupling."], "structure": {"cell": {"a": 5.103, "b": 15.405, "c": 7.234}, "sites": [["La", "2a", 0, 0, 0], ["Y", "2d", 0, 0, 0.5], ["Y", "4i", 0, 0.3322, 0], ["Y", "4j", 0, 0.3343, 0.5], ["Au", "4l", 0, 0.5, 0.2674], ["Au", "8n", 0, 0.173, 0.2551]], "relaxed_in": "r²SCAN", "starting_structure": "a calculated one from the Alexandria database"}, "values": {"mean_charges_e": {"La": 1.47, "Y": 1.73, "Au": -1.69}, "mean_basin_volumes_Å3": {"La": 21.9, "Y": 15.8, "Au": 30.6}}, "ground_state": {"method": "r²SCAN", "program": "our DFT code", "energy_above_hull_meV_per_atom": 55, "magnetic_order": "none"}, "run_times": {"this_property": ["Our DFT code, r²SCAN single point with Bader charges (12 atoms, 320 k-points): 13 s on 16 vCPUs (AMD EPYC)."]}}